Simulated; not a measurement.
{"formula": "Al5C3N", "space_group": "P6_3mc", "property": "core-level binding energy in X-ray photoemission", "of": {"line": "N 1s"}, "method": {"name": "HSE06 without the valence electrons' spin–orbit coupling, with a core electron taken out of one atom in a supercell of 162 atoms, and the valence electrons relaxed (ΔSCF)", "program": "dft", "known_error": "In our tests without moments, this calculation in HSE06 missed 25 measured lines of B to Ti by 0.45 eV on average, mostly on the low side."}, "notes": ["The hole leaves the supercell charged. The DFT code adds 0.19 eV for its periodic images, with the electrons' permittivity of 6.3 to 6.9 that it gives in r²SCAN.", "Counted from the valence band's top, an energy tells as much of that top as of the atom's charge, and a spectrum that is counted from the Fermi level would lie higher.", "The energies are the calculation's own, with no measured line to set their scale. In the supercell, the DFT code's search for a lower state of the electrons was off. Satellites, vibrations and surfaces are left out.", "The remaining notes are on the crystal's structure and ground state.", "A real form can lie above another if it is made at high pressure or temperature. DFT can also misrank two forms, as r²SCAN puts rutile above anatase, and hcp Co above bcc.", "The gap in r²SCAN is typically 20 to 30% too narrow, by our tests."], "caution": "The crystal's structure or ground state is in some doubt; see the notes after the results.", "structure": {"cell": {"a": 3.289, "c": 21.682}, "sites": [["Al", "2a", 0, 0, 0], ["Al", "2a", 0, 0, 0.1883], ["Al", "2b", "1/3", "2/3", 0.0846], ["Al", "2b", "1/3", "2/3", 0.3028], ["Al", "2b", "1/3", "2/3", 0.8946], ["C", "2a", 0, 0, 0.0985], ["C", "2a", 0, 0, 0.3455], ["C", "2b", "1/3", "2/3", 0.9817], ["N", "2b", "1/3", "2/3", 0.218]], "relaxed_in": "r²SCAN", "starting_structure": "a measured one from the Crystallography Open Database"}, "values": {"binding_energy_from_the_valence_band_top_eV": 396.07, "counted_from": "the valence band's top"}, "ground_state": {"method": "r²SCAN", "program": "dft", "energy_above_hull_meV_per_atom": 55, "magnetic_order": "none"}, "notes_on_the_results": {"notes": ["The same calculation in plain r²SCAN gives 396.96 eV. Part of that difference is the core's own, and alike in all of the element's crystals.", "The remaining notes are on the crystal's structure and ground state.", "Another structure of this formula, one from the Materials Project in space group P6_3/mmc, lies 9 meV per atom below the crystal."]}, "run_times": {"this_property": ["HSE06 single point (18 atoms, 81 k-points): 10 s on 16 vCPUs (AMD EPYC).", "r²SCAN DFPT permittivity and Born charges with their ground state (18 atoms, 242 k-points, further k-points of its own for the field's response): 20 s on 16 vCPUs (AMD EPYC).", "pydefect, image-charge correction: 3 s on 4 vCPUs (AMD EPYC).", "HSE06 ΔSCF core-level binding energy from a ground state and a spin-polarised core-hole run (162 atoms, 9 k-points): 38 min on 32 vCPUs (Intel Xeon).", "r²SCAN single point (18 atoms, 81 k-points): 13 s on 4 vCPUs (Intel Xeon).", "r²SCAN ΔSCF core-level binding energy from a ground state and a spin-polarised core-hole run (162 atoms, 9 k-points): 3.4 min on 16 vCPUs (AMD EPYC).", "Together these used 21 vCPU-hours."]}}